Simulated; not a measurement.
{"reaction": "[Ga(iBu)3]2 → 2 Ga(iBu)3", "what": "Splitting the dimer of triisobutylgallium, in the gas", "ligands": {"iBu": "isobutyl"}, "about": "Each species is calculated as one uncharged molecule in vacuum, in its lowest form found, whatever its form in a real solid, liquid or vapour. Molecules are chosen to fill series, and some have never been made.", "series": ["Splitting the dimer of M(iBu)3, in the gas", "Splitting the dimer of GaZ3, in the gas"], "method": {"program": "The DFT code, in Gaussian basis sets, with all electrons and scalar relativity (X2C).", "structures": "Shapes, conformers and spins were searched with the learned potential OrbMol-v2. The lowest few of each spin were then relaxed in PBE0-D3(BJ), which also gave the harmonic vibrations. That used x2c-TZVPPall on C and H, and the energies' basis on other atoms.", "energies": "Single points on those structures, each with a search for lower electronic states, in x2c-TZVPPall (quadruple zeta from K on) with added diffuse functions, and with no counterpoise correction. Open shells are unrestricted, and so is a singlet where that lowers it. Each species has the spin that is lowest in ωB97M-V, which is the main method. ωB97M(2) is a double hybrid.", "thermal_terms": "An ideal gas at 1 bar, of rigid rotors with PBE0-D3(BJ)'s unscaled harmonic vibrations. The entropy of modes under about 100 cm⁻¹ is damped by Grimme's formula. Only one conformer counts, so entropies and free energies of floppy molecules are rough. All the methods share these terms, and the spin–orbit shift.", "charges_and_bond_orders": "Intrinsic charges and spin populations come from the DFT code's own form of intrinsic atomic orbitals, and bond orders are Wiberg–Mayer indices in similar orbitals.", "spin_orbit_coupling": "Only degenerate radicals' first-order lowering is counted, from their PBE0 orbitals, or for a free atom from the DFT code's built-in PBE atom."}, "check_against_measurements": "On 20 measured enthalpies of splitting dimers (halides of Li, Na, K, Al, Ga, In, Sn and Fe, and Al2Me6), ωB97M-V is off by a mean of 5 kJ/mol (3.1%), and passes the marks that were set beforehand. Its changes between like molecules are 14% off, and 28 of the 28 clear ones have the right sign. The other methods' mean errors are PBE0-D3(BJ) 3.7%, r²SCAN-D4 3.7%, ωB97M(2) 2.9%, CCSD(T) 1.5% on 12. CCSD(T)'s leaves out 2 cases with a free Cu atom or opposed spins, withheld by a rule made after this check showed that such values can be far off.", "check_of_the_search": "Of 139 random reactions that were searched again, with 2.5 times the effort and other random starts, 0 of 263 species and 2 of 32 saddles came out over 4 kJ/mol lower. The largest fall in a barrier was 41 kJ/mol (13%). The reaction enthalpies moved by a mean of 0.1 kJ/mol (0.04%). That leaves out 1 whose repeat hadn't ended.", "products_less_reactants": {"enthalpy_at_298_K_kJ_per_mol": {"ωB97M-V": 32.2, "PBE0-D3(BJ)": 30.6, "r²SCAN-D4": 27.5, "ωB97M(2)": 27.5}, "agreement": "The 4 values agree on its sign. They span 5 kJ/mol, or 15% of ωB97M-V's.", "its_parts_kJ_per_mol": {"ωB97M-V electronic energy": 37.5, "spin–orbit shift": 0.0, "PBE0-D3(BJ) zero-point energy": -1.8, "heating to 298 K": -3.5}, "PBE0-D3(BJ)_entropy_at_298_K_J_per_mol_K": 188, "ωB97M-V_Gibbs_energy_at_1_bar_kJ_per_mol": {"298 K": -24, "500 K": -66, "700 K": -108}, "D3(BJ)_dispersion's_part_of_PBE0's_value_kJ_per_mol": 41.2}, "ceilings_on_the_rate": {"method": "A rough ceiling, as no path was searched: the equilibrium constant, times the rate at which the two products would rejoin if every collision of hard spheres 5 Å across did so, and at most kT/h. A barrier to rejoining, a change of spin or the need to line up makes the real rate lower, perhaps by powers of ten. It's the forward rate alone, in the high-pressure limit, so a small molecule at a reactor's pressure can be far slower, and a surface far faster. The rates aren't checked against measurements, and an error of 10 kJ/mol changes one 8-fold at 300 °C. The methods share their entropies, whose error can be tenfold too, and isn't in the spread.", "200 °C": "In every method it's at the cap that kT/h sets, 10^13.0 per s, so the energies don't limit it.", "300 °C": "In every method it's at the cap that kT/h sets, 10^13.1 per s, so the energies don't limit it.", "400 °C": "In every method it's at the cap that kT/h sets, 10^13.1 per s, so the energies don't limit it."}, "species": [{"species": "[Ga(iBu)3]2", "name": "triisobutylgallium dimer", "formula": "C24H54Ga2", "spin": "singlet", "starts_relaxed": {"by the learned potential": 92, "by DFT, until clearly higher": 2}, "in_PBE0-D3(BJ)": {"bonds_to_the_centre": [{"ligand": "iBu", "count": 6, "distances_Å": {"Ga–C": 1.975}, "bond_order": 0.87, "relaxed_force_constant_N_per_m": 213, "ligand's_intrinsic_charge_e": -0.26}], "angles_degrees": {"C–Ga–C": [120]}, "distance_between_the_centres_Å": 3.573, "bond_order_between_the_centres": 0.02, "centre's_charge_e": {"intrinsic": 0.79, "Bader": 1.27}, "dipole_moment_D": 0.0, "highest_filled_level_eV": -6.87, "orbital_gap_eV": 5.69, "zero_point_energy_kJ_per_mol": 1909.8, "entropy_at_298_K_J_per_mol_K": 968, "strongest_harmonic_infrared_bands_[cm⁻¹,km/mol]": [[3017, 152], [3030, 328], [3060, 156], [3094, 209], [3113, 503]], "atoms_Å": "Ga 0.000 0.000 0.000; C -2.605 2.160 0.139; C -1.226 2.638 0.571; C -1.130 4.154 0.472; C -0.135 1.955 -0.248; H -2.712 1.077 0.258; H -2.778 2.397 -0.915; H -3.397 2.634 0.722; H -1.091 2.362 1.625; H -1.894 4.647 1.081; H -0.153 4.510 0.804; H -1.267 4.479 -0.563; H -0.265 2.185 -1.312; H 0.847 2.368 0.018; C 5.180 0.807 -2.230; C 4.867 0.340 -0.815; C 6.136 0.291 0.024; C 3.813 1.223 -0.154; H 4.280 0.820 -2.848; H 5.914 0.160 -2.716; H 5.587 1.823 -2.215; H 4.471 -0.682 -0.881; H 6.559 1.294 0.133; H 6.898 -0.344 -0.432; H 5.940 -0.098 1.028; H 4.194 2.245 -0.048; H 2.935 1.310 -0.806; C -0.381 -0.427 -3.339; C 1.015 -0.509 -2.738; C 1.941 -1.309 -3.646; C 0.966 -1.094 -1.331; H -1.046 0.193 -2.731; H -0.826 -1.424 -3.407; H -0.363 -0.001 -4.345; H 1.412 0.513 -2.674; H 2.000 -0.874 -4.647; H 1.580 -2.336 -3.748; H 2.952 -1.352 -3.236; H 1.985 -1.223 -0.944; H 0.540 -2.104 -1.360; Ga 3.147 0.575 1.590; C 4.039 3.517 3.003; C 2.578 3.285 2.648; C 1.675 4.183 3.484; C 2.209 1.814 2.809; H 4.707 2.922 2.373; H 4.228 3.237 4.044; H 4.322 4.565 2.884; H 2.441 3.563 1.595; H 1.920 5.240 3.349; H 0.625 4.044 3.218; H 1.782 3.948 4.547; H 2.366 1.500 3.847; H 1.136 1.675 2.625; C -1.132 -2.905 3.007; C -0.860 -2.323 1.626; C -2.007 -2.640 0.677; C -0.610 -0.820 1.691; H -0.304 -2.704 3.690; H -1.282 -3.987 2.967; H -2.033 -2.458 3.439; H 0.043 -2.807 1.233; H -2.929 -2.162 1.020; H -2.192 -3.715 0.613; H -1.803 -2.280 -0.336; H -1.509 -0.305 2.049; H 0.164 -0.600 2.437; C 4.256 -1.185 4.266; C 3.066 -1.712 3.477; C 2.914 -3.214 3.679; C 3.194 -1.357 2.000; H 4.348 -0.098 4.178; H 5.186 -1.627 3.894; H 4.175 -1.424 5.328; H 2.163 -1.229 3.873; H 2.794 -3.470 4.735; H 3.798 -3.740 3.306; H 2.047 -3.598 3.138; H 2.370 -1.811 1.433; H 4.106 -1.802 1.585"}}, {"species": "Ga(iBu)3", "name": "triisobutylgallium", "formula": "C12H27Ga", "spin": "singlet", "starts_relaxed": {"by the learned potential": 48, "by DFT, until clearly higher": 2}, "in_PBE0-D3(BJ)": {"bonds_to_the_centre": [{"ligand": "iBu", "count": 3, "distances_Å": {"Ga–C": 1.976}, "bond_order": 0.86, "relaxed_force_constant_N_per_m": 215, "ligand's_intrinsic_charge_e": -0.28}], "angles_degrees": {"C–Ga–C": [120]}, "centre's_charge_e": {"intrinsic": 0.84, "Bader": 1.28}, "dipole_moment_D": 0.27, "highest_filled_level_eV": -6.82, "orbital_gap_eV": 6.34, "zero_point_energy_kJ_per_mol": 954.0, "entropy_at_298_K_J_per_mol_K": 578, "strongest_harmonic_infrared_bands_[cm⁻¹,km/mol]": [[3016, 99], [3028, 171], [3062, 67], [3091, 119], [3112, 266]], "atoms_Å": "Ga 0.000 0.000 0.000; C -2.800 3.095 -1.152; C -1.473 2.412 -0.850; C -0.500 2.606 -2.004; C -1.659 0.929 -0.540; H -2.669 4.162 -1.349; H -3.498 2.988 -0.319; H -3.267 2.647 -2.035; H -1.041 2.898 0.035; H -0.359 3.663 -2.242; H 0.486 2.189 -1.776; H -0.870 2.109 -2.905; H -2.382 0.804 0.276; H -2.100 0.421 -1.406; C 0.320 -1.508 -2.945; C -0.323 -2.303 -1.817; C -0.182 -3.798 -2.072; C 0.266 -1.902 -0.466; H 0.164 -0.432 -2.822; H -0.088 -1.787 -3.920; H 1.399 -1.686 -2.972; H -1.394 -2.065 -1.810; H -0.665 -4.380 -1.284; H 0.874 -4.083 -2.095; H -0.628 -4.088 -3.027; H -0.187 -2.502 0.333; H 1.336 -2.140 -0.444; C 3.787 1.212 1.714; C 2.796 0.524 0.785; C 3.158 0.790 -0.670; C 1.359 0.952 1.073; H 4.813 0.886 1.524; H 3.555 1.005 2.761; H 3.749 2.297 1.575; H 2.874 -0.557 0.955; H 2.504 0.242 -1.356; H 4.185 0.493 -0.892; H 3.061 1.855 -0.900; H 1.121 0.778 2.131; H 1.257 2.033 0.922"}}], "notes_on_the_results": {"remarks": ["The lowest dimer found is a loose pair, with no bonded bridge."]}, "run_times": ["search over shapes, conformers and spins, with the learned potential OrbMol-v2, 2 runs (40 to 80 atoms): 742 to 2,814 s each on 4 vCPUs (AMD EPYC).", "PBE0-D3(BJ) relaxations and vibrations, in the DFT code (80 atoms): 125 s on one H200.", "single points in four functionals, with PBE0's charges and bond orders, in the DFT code (80 atoms): 59 s on one H200.", "PBE0-D3(BJ) relaxations and vibrations, in the DFT code (40 atoms): 448 s on 16 vCPUs (AMD EPYC).", "single points in four functionals, with PBE0's charges and bond orders, in the DFT code (40 atoms): 290 s on 16 vCPUs (AMD EPYC)."]}